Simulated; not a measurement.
{"material": "amorphous Al₁O₀.₆N₀.₆ on InP", "family": "amorphous insulators on silicon, germanium and other cubic channels", "design": {"channel": "InP", "host": "Al", "guest": "Al", "share": 0.5, "nitrogen": 0.5}, "what": "one periodic stack of amorphous Al₁O₀.₆N₀.₆ and InP(001), with two interfaces", "formula": "Al87In48N57O57P40", "method": "A stack is periodic, with two abrupt interfaces on InP(001), and has no native oxide, interlayer, hydrogen or fixed charge. Both of the channel's faces end in In. The insulator has just enough extra anions to take the electrons of the faces' cut bonds. The insulator was melted and quenched between the faces by the learned potential PET-MAD, with every mass set to 25 u, under restraints that keep the channel whole, its back bonds free of anions, the anions apart and the film unpolarised. Then r²SCAN relaxed it for up to about eight steps at one k-point, with the channel's inner planes held, and lined up the two sides by the potentials at their atoms. The insulator's edges are medians over 6 cells of the glass alone, which PET-MAD quenched and r²SCAN relaxed. They are from PBE0 with 1/ε∞ of exact exchange, in one snapshot of PET-MAD's zero-point and 300 K vibrations. The channel's edges are HSE06's at r²SCAN's lattice, with the valence edge raised as spin–orbit coupling raises r²SCAN's. The code is our DFT code, but for the channel's lattice and spin–orbit shift and the glass's ε∞, which are VASP's.", "check_against_measurements": {"summary": "This method failed its check, against internal photoemission from one group on 12 channels and photoemission from seven groups on silicon. Between channels, a change in the insulator's conduction edge over the channel's valence edge was 0.68 eV off (root mean square), where 0.5 was allowed and predicting no change gives 0.70. A change of insulator was 0.69 eV off for electrons, against 0.64, and 0.87 for holes, against 0.92. Without silica, both were about twice as far off as predicting no change. Against internal photoemission, the conduction edges of insulators other than silica lay 0.5 eV too low on silicon, on average, and 0.5 eV too high on germanium. Barriers for holes were 0.7 eV too high on average, and Al₂O₃'s and HfO₂'s on silicon 0.9 to 2.3 eV too high. Nine of the alloy channels weren't compared, SiGe among them. The channel's gap, which the barrier for electrons subtracts, is unchecked, as are the density, the permittivity and the bonds.", "properties": {}}, "caveats": ["The potential feels no long-range field, and it sets where the ions near the interface end up, and so the interface's dipole. Melting eight pairs again in r²SCAN moved their mean barriers by up to 0.7 eV, and the standard errors leave that out.", "A stack has a gap if r²SCAN gives it over 0.3 eV at its one k-point. The others are averaged in, and the mean is unsound if they are the majority.", "By our own rule, a cell is partly crystallised if its cations' strongest Bragg peak is over half a perfect crystal's. Glassy ones have 0.15 to 0.4 of it, and some lie between.", "The hybrid's gaps of these glasses can miss those of real films by about 2 eV either way. Silica's is 9.9 eV against a measured 8.9 (Afanas'ev and Stesmans, 2000)."], "against_photoemission": "This very pair wasn't compared. In the check's Al₂O₃ on InP, the insulator's conduction edge over the channel's valence edge is within 0.1 eV of one group's measured value, and the barrier for holes is 1.08 eV above what follows from that group's gap of the insulator. Nitrogen moves the valence edge, and this design may miss by another amount.", "this_stack": {"electron_barrier_ev": 2.112, "hole_barrier_ev": 1.257, "r2scan_gap_at_one_k_point_ev": 1.213}, "mean_of_all_stacks": {"electron_barrier_ev": 2.004, "hole_barrier_ev": 1.364, "percent_with_a_gap": 80.0}, "partly_crystallised": false, "strongest_bragg_peak_of_the_cations": 0.141, "mean_atom_of_the_channel_faces": {"bonds_to_insulator_anions": 2.188, "bonds_to_insulator_cations": 0.625, "bonds_along_the_face": 0.0, "share_with_under_four_bonds": 0.062}, "largest_force_left_ev_angstrom": 0.092, "quench_ps": 13.8, "structure_from_learned_potential": {"lattice_angstrom": [[11.81, 0.0, 0.0], [0.0, 11.81, 0.0], [0.0, 0.0, 33.813]], "sites_fractional": [["In", 0.9712, 0.9614, 0.435], ["In", 0.3073, 0.3012, 0.4314], ["In", 0.9994, 0.5087, 0.4422], ["In", 0.2744, 0.7491, 0.4379], ["In", 0.5152, 0.9703, 0.4416], ["In", 0.8256, 0.2832, 0.4596], ["In", 0.5209, 0.5264, 0.4263], ["In", 0.7707, 0.7329, 0.4249], ["P", 0.1284, 0.3761, 0.3977], ["P", 0.3939, 0.124, 0.4007], ["P", 0.1401, 0.8802, 0.3974], ["P", 0.3787, 0.6338, 0.3862], ["P", 0.644, 0.3698, 0.3984], ["P", 0.8773, 0.1311, 0.3987], ["P", 0.6409, 0.8749, 0.388], ["P", 0.8966, 0.6099, 0.3855], ["In", 0.001, 0.2483, 0.3516], ["In", 0.258, 0.0099, 0.3515], ["In", 0.012, 0.7574, 0.3489], ["In", 0.2473, 0.5003, 0.3489], ["In", 0.5138, 0.2567, 0.3518], ["In", 0.7585, 0.0128, 0.3491], ["In", 0.5085, 0.7588, 0.3463], ["In", 0.7475, 0.4937, 0.3487], ["P", 0.125, 0.125, 0.3056], ["P", 0.375, 0.375, 0.3056], ["P", 0.125, 0.625, 0.3056], ["P", 0.375, 0.875, 0.3056], ["P", 0.625, 0.125, 0.3056], ["P", 0.875, 0.375, 0.3056], ["P", 0.625, 0.625, 0.3056], ["P", 0.875, 0.875, 0.3056], ["In", 0.0, 0.0, 0.262], ["In", 0.25, 0.25, 0.262], ["In", 0.0, 0.5, 0.262], ["In", 0.25, 0.75, 0.262], ["In", 0.5, 0.0, 0.262], ["In", 0.75, 0.25, 0.262], ["In", 0.5, 0.5, 0.262], ["In", 0.75, 0.75, 0.262], ["P", 0.125, 0.375, 0.2183], ["P", 0.375, 0.125, 0.2183], ["P", 0.125, 0.875, 0.2183], ["P", 0.375, 0.625, 0.2183], ["P", 0.625, 0.375, 0.2183], ["P", 0.875, 0.125, 0.2183], ["P", 0.625, 0.875, 0.2183], ["P", 0.875, 0.625, 0.2183], ["In", 0.0, 0.25, 0.1746], ["In", 0.25, 0.0, 0.1746], ["In", 0.0, 0.75, 0.1746], ["In", 0.25, 0.5, 0.1746], ["In", 0.5, 0.25, 0.1746], ["In", 0.75, 0.0, 0.1746], ["In", 0.5, 0.75, 0.1746], ["In", 0.75, 0.5, 0.1746], ["P", 0.125, 0.125, 0.131], ["P", 0.375, 0.375, 0.131], ["P", 0.125, 0.625, 0.131], ["P", 0.375, 0.875, 0.131], ["P", 0.625, 0.125, 0.131], ["P", 0.875, 0.375, 0.131], ["P", 0.625, 0.625, 0.131], ["P", 0.875, 0.875, 0.131], ["In", 0.0003, 0.9974, 0.0878], ["In", 0.2446, 0.2564, 0.0859], ["In", 0.9909, 0.509, 0.0838], ["In", 0.2441, 0.7537, 0.0882], ["In", 0.4911, 0.0107, 0.0883], ["In", 0.7485, 0.2571, 0.0868], ["In", 0.4992, 0.5036, 0.0871], ["In", 0.7521, 0.7501, 0.0875], ["P", 0.114, 0.3757, 0.0394], ["P", 0.3776, 0.139, 0.0409], ["P", 0.1308, 0.8844, 0.0409], ["P", 0.3708, 0.6344, 0.0472], ["P", 0.6349, 0.3925, 0.0428], ["P", 0.8748, 0.1222, 0.0461], ["P", 0.6155, 0.8784, 0.0479], ["P", 0.8823, 0.6546, 0.0371], ["In", 0.0076, 0.2168, 0.9978], ["In", 0.2607, 0.0072, 0.9965], ["In", 0.0282, 0.7953, 0.9833], ["In", 0.2636, 0.4909, 0.003], ["In", 0.5018, 0.272, 0.9986], ["In", 0.7233, 0.0183, 0.0084], ["In", 0.477, 0.7813, 0.0032], ["In", 0.7206, 0.558, 0.9992], ["Al", 0.0702, 0.8539, 0.7337], ["O", 0.9627, 0.9383, 0.8069], ["Al", 0.4553, 0.5507, 0.9568], ["N", 0.1497, 0.6323, 0.4688], ["O", 0.8514, 0.5403, 0.949], ["Al", 0.1745, 0.2716, 0.6177], ["Al", 0.3038, 0.4154, 0.6664], ["O", 0.1729, 0.9008, 0.7714], ["N", 0.5015, 0.3293, 0.7693], ["N", 0.377, 0.4415, 0.4621], ["Al", 0.4232, 0.6228, 0.6959], ["Al", 0.3041, 0.7607, 0.9326], ["O", 0.9884, 0.4607, 0.5567], ["Al", 0.5586, 0.103, 0.6509], ["N", 0.4459, 0.1315, 0.6135], ["N", 0.368, 0.8826, 0.9657], ["N", 0.0814, 0.4835, 0.8271], ["O", 0.4344, 0.8144, 0.4609], ["N", 0.8651, 0.3691, 0.8824], ["O", 0.273, 0.3757, 0.7212], ["Al", 0.92, 0.4529, 0.8443], ["Al", 0.831, 0.2607, 0.7856], ["Al", 0.4228, 0.9215, 0.6995], ["N", 0.6515, 0.9084, 0.4842], ["N", 0.7341, 0.3243, 0.7382], ["O", 0.2997, 0.5688, 0.6661], ["Al", 0.9148, 0.2347, 0.5905], ["Al", 0.3159, 0.0434, 0.6256], ["O", 0.9185, 0.3466, 0.6738], ["O", 0.5006, 0.5107, 0.9096], ["N", 0.0545, 0.9712, 0.8791], ["N", 0.1001, 0.2022, 0.709], ["O", 0.064, 0.2682, 0.5795], ["Al", 0.7716, 0.7838, 0.7572], ["N", 0.8997, 0.0881, 0.5682], ["N", 0.3169, 0.0935, 0.9031], ["N", 0.7964, 0.9498, 0.6353], ["Al", 0.8178, 0.0924, 0.651], ["Al", 0.2746, 0.6453, 0.6224], ["N", 0.1701, 0.0726, 0.815], ["O", 0.6241, 0.9753, 0.8279], ["Al", 0.6121, 0.1264, 0.8197], ["Al", 0.6043, 0.3817, 0.8077], ["N", 0.5501, 0.7171, 0.5369], ["Al", 0.4889, 0.7571, 0.8514], ["Al", 0.1105, 0.9264, 0.8232], ["Al", 0.6898, 0.309, 0.6146], ["Al", 0.2182, 0.4082, 0.8334], ["Al", 0.4329, 0.5089, 0.8621], ["Al", 0.7086, 0.9343, 0.6922], ["N", 0.7703, 0.5909, 0.5427], ["Al", 0.6867, 0.1631, 0.727], ["Al", 0.9181, 0.0129, 0.8517], ["O", 0.6443, 0.7752, 0.6122], ["N", 0.7103, 0.1717, 0.8997], ["Al", 0.0635, 0.0653, 0.9234], ["Al", 0.3947, 0.4367, 0.7484], ["Al", 0.2783, 0.0185, 0.7726], ["Al", 0.9573, 0.6123, 0.7245], ["N", 0.937, 0.7739, 0.9289], ["Al", 0.5648, 0.7666, 0.4847], ["O", 0.4638, 0.6193, 0.831], ["O", 0.948, 0.1519, 0.6358], ["O", 0.2855, 0.4939, 0.8712], ["Al", 0.5116, 0.7624, 0.6414], ["N", 0.6282, 0.9879, 0.5663], ["N", 0.3902, 0.7754, 0.6816], ["N", 0.2839, 0.9821, 0.6788], ["Al", 0.0415, 0.7785, 0.5999], ["O", 0.6978, 0.1664, 0.6326], ["N", 0.9123, 0.7948, 0.4659], ["Al", 0.0569, 0.3381, 0.5311], ["Al", 0.5658, 0.9385, 0.7761], ["N", 0.3305, 0.1691, 0.7642], ["N", 0.9133, 0.1618, 0.8356], ["O", 0.2749, 0.2708, 0.8468], ["O", 0.7267, 0.9473, 0.9518], ["Al", 0.0344, 0.7223, 0.4926], ["Al", 0.5659, 0.3747, 0.906], ["O", 0.5243, 0.7981, 0.7997], ["N", 0.1868, 0.7712, 0.6213], ["O", 0.8915, 0.0082, 0.4879], ["N", 0.7233, 0.1793, 0.5062], ["N", 0.9698, 0.2487, 0.5001], ["Al", 0.7843, 0.9805, 0.5814], ["N", 0.3526, 0.945, 0.5861], ["N", 0.0242, 0.6966, 0.5455], ["N", 0.5517, 0.1917, 0.6969], ["O", 0.4376, 0.5861, 0.7485], ["Al", 0.4597, 0.4274, 0.5096], ["O", 0.8649, 0.2828, 0.963], ["O", 0.2744, 0.7629, 0.5379], ["N", 0.6735, 0.3964, 0.6591], ["O", 0.484, 0.265, 0.9253], ["O", 0.9511, 0.0057, 0.9511], ["Al", 0.7713, 0.4738, 0.7637], ["Al", 0.4349, 0.2699, 0.5889], ["N", 0.1777, 0.4361, 0.5236], ["N", 0.64, 0.645, 0.4583], ["N", 0.4573, 0.4369, 0.6867], ["Al", 0.8492, 0.4559, 0.5435], ["O", 0.5314, 0.0211, 0.9062], ["Al", 0.618, 0.5747, 0.5563], ["O", 0.5267, 0.3886, 0.8533], ["N", 0.3892, 0.8104, 0.8883], ["Al", 0.8574, 0.9089, 0.9284], ["N", 0.8025, 0.0804, 0.7045], ["O", 0.5663, 0.6348, 0.9774], ["Al", 0.5603, 0.5012, 0.6469], ["N", 0.5676, 0.6385, 0.6708], ["Al", 0.1551, 0.0746, 0.6804], ["Al", 0.8112, 0.8837, 0.4976], ["Al", 0.8355, 0.4026, 0.9317], ["O", 0.1174, 0.2959, 0.7848], ["O", 0.2127, 0.553, 0.5876], ["N", 0.1467, 0.1292, 0.9679], ["Al", 0.0376, 0.4246, 0.7789], ["O", 0.3931, 0.3327, 0.5417], ["Al", 0.0384, 0.0565, 0.5984], ["Al", 0.2121, 0.2535, 0.7436], ["Al", 0.2921, 0.4355, 0.5647], ["O", 0.0423, 0.9874, 0.7071], ["N", 0.8892, 0.6027, 0.8602], ["O", 0.1505, 0.3762, 0.6552], ["Al", 0.3999, 0.9483, 0.9145], ["N", 0.7962, 0.8425, 0.5496], ["Al", 0.4783, 0.1785, 0.7451], ["N", 0.3063, 0.6064, 0.9489], ["Al", 0.6928, 0.6509, 0.7003], ["N", 0.791, 0.7723, 0.8108], ["O", 0.6893, 0.9039, 0.7458], ["O", 0.2124, 0.3759, 0.9395], ["N", 0.6699, 0.528, 0.8025], ["O", 0.1367, 0.7641, 0.7021], ["Al", 0.4593, 0.1518, 0.893], ["Al", 0.6397, 0.8294, 0.5622], ["N", 0.8512, 0.4592, 0.48], ["N", 0.9054, 0.7214, 0.6145], ["Al", 0.725, 0.2307, 0.9491], ["Al", 0.9569, 0.1113, 0.7171], ["Al", 0.8131, 0.2357, 0.8669], ["Al", 0.0575, 0.6176, 0.8523], ["Al", 0.2571, 0.5234, 0.4891], ["O", 0.7618, 0.7821, 0.688], ["O", 0.6553, 0.6873, 0.7486], ["O", 0.1108, 0.1911, 0.8951], ["N", 0.8881, 0.4067, 0.7926], ["N", 0.8134, 0.5489, 0.7157], ["Al", 0.6814, 0.0239, 0.9079], ["N", 0.6132, 0.4428, 0.5146], ["Al", 0.8666, 0.7045, 0.5619], ["Al", 0.2174, 0.1355, 0.8621], ["Al", 0.2151, 0.5125, 0.9175], ["O", 0.1606, 0.8045, 0.9335], ["Al", 0.216, 0.2276, 0.9319], ["Al", 0.235, 0.8576, 0.5761], ["O", 0.6825, 0.3787, 0.9393], ["Al", 0.3999, 0.6958, 0.5512], ["O", 0.325, 0.4173, 0.7973], ["O", 0.9363, 0.174, 0.763], ["N", 0.3153, 0.3488, 0.6117], ["Al", 0.745, 0.6405, 0.8372], ["Al", 0.0409, 0.1664, 0.8028], ["N", 0.5981, 0.1013, 0.7677], ["O", 0.6432, 0.1631, 0.9845], ["Al", 0.3849, 0.2682, 0.808], ["O", 0.5564, 0.5095, 0.596], ["Al", 0.2397, 0.8214, 0.671], ["Al", 0.8815, 0.1318, 0.5168], ["Al", 0.9241, 0.6242, 0.9142], ["N", 0.5596, 0.955, 0.6734], ["O", 0.0426, 0.4817, 0.7298], ["Al", 0.575, 0.3426, 0.7003], ["Al", 0.6269, 0.0495, 0.5146], ["O", 0.4171, 0.9556, 0.7534], ["Al", 0.0988, 0.559, 0.5532], ["O", 0.6409, 0.7364, 0.8648], ["O", 0.4808, 0.0775, 0.517], ["Al", 0.7974, 0.4033, 0.6914], ["O", 0.4104, 0.6923, 0.6042], ["Al", 0.9438, 0.7863, 0.8071], ["Al", 0.0528, 0.3513, 0.6919], ["Al", 0.542, 0.6467, 0.7826], ["O", 0.4242, 0.4277, 0.9849], ["O", 0.4807, 0.1727, 0.8403], ["N", 0.0725, 0.7673, 0.8414], ["N", 0.7979, 0.3334, 0.5744], ["O", 0.0831, 0.9207, 0.5807], ["O", 0.7043, 0.2576, 0.8205], ["N", 0.1698, 0.1141, 0.6259], ["Al", 0.7889, 0.7975, 0.6352], ["Al", 0.6717, 0.3006, 0.5373], ["O", 0.5816, 0.2854, 0.579], ["Al", 0.7119, 0.8613, 0.8452], ["N", 0.9466, 0.7513, 0.7515], ["Al", 0.4713, 0.029, 0.5683], ["Al", 0.7194, 0.5422, 0.4897], ["O", 0.0795, 0.5819, 0.9048], ["O", 0.373, 0.5507, 0.5296], ["Al", 0.0627, 0.8238, 0.8949], ["N", 0.7978, 0.9455, 0.8791]]}, "structure_after_r2scan": {"lattice_angstrom": [[11.81, 0.0, 0.0], [0.0, 11.81, 0.0], [0.0, 0.0, 33.813]], "sites_fractional": [["In", 0.964, 0.944, 0.4365], ["In", 0.2958, 0.2892, 0.4302], ["In", 0.9885, 0.4974, 0.4414], ["In", 0.2641, 0.732, 0.4391], ["In", 0.4947, 0.9604, 0.4492], ["In", 0.8218, 0.2631, 0.4589], ["In", 0.5125, 0.5114, 0.4262], ["In", 0.7559, 0.7261, 0.4252], ["P", 0.1202, 0.3702, 0.3967], ["P", 0.3891, 0.1154, 0.4008], ["P", 0.1366, 0.871, 0.3987], ["P", 0.3746, 0.626, 0.3865], ["P", 0.6408, 0.3598, 0.3982], ["P", 0.8762, 0.1189, 0.399], ["P", 0.6274, 0.8749, 0.3911], ["P", 0.8874, 0.6065, 0.3858], ["In", 0.9955, 0.2415, 0.3515], ["In", 0.2535, 0.0043, 0.3522], ["In", 0.0069, 0.7522, 0.3497], ["In", 0.2426, 0.4954, 0.3491], ["In", 0.5088, 0.2506, 0.352], ["In", 0.7505, 0.0055, 0.3503], ["In", 0.5045, 0.7553, 0.3473], ["In", 0.7418, 0.4881, 0.3489], ["P", 0.125, 0.125, 0.3056], ["P", 0.375, 0.375, 0.3056], ["P", 0.125, 0.625, 0.3056], ["P", 0.375, 0.875, 0.3056], ["P", 0.625, 0.125, 0.3056], ["P", 0.875, 0.375, 0.3056], ["P", 0.625, 0.625, 0.3056], ["P", 0.875, 0.875, 0.3056], ["In", 0.0, 0.0, 0.262], ["In", 0.25, 0.25, 0.262], ["In", 0.0, 0.5, 0.262], ["In", 0.25, 0.75, 0.262], ["In", 0.5, 0.0, 0.262], ["In", 0.75, 0.25, 0.262], ["In", 0.5, 0.5, 0.262], ["In", 0.75, 0.75, 0.262], ["P", 0.125, 0.375, 0.2183], ["P", 0.375, 0.125, 0.2183], ["P", 0.125, 0.875, 0.2183], ["P", 0.375, 0.625, 0.2183], ["P", 0.625, 0.375, 0.2183], ["P", 0.875, 0.125, 0.2183], ["P", 0.625, 0.875, 0.2183], ["P", 0.875, 0.625, 0.2183], ["In", 0.0, 0.25, 0.1746], ["In", 0.25, 0.0, 0.1746], ["In", 0.0, 0.75, 0.1746], ["In", 0.25, 0.5, 0.1746], ["In", 0.5, 0.25, 0.1746], ["In", 0.75, 0.0, 0.1746], ["In", 0.5, 0.75, 0.1746], ["In", 0.75, 0.5, 0.1746], ["P", 0.125, 0.125, 0.131], ["P", 0.375, 0.375, 0.131], ["P", 0.125, 0.625, 0.131], ["P", 0.375, 0.875, 0.131], ["P", 0.625, 0.125, 0.131], ["P", 0.875, 0.375, 0.131], ["P", 0.625, 0.625, 0.131], ["P", 0.875, 0.875, 0.131], ["In", 0.0008, 0.9962, 0.0876], ["In", 0.2437, 0.255, 0.0856], ["In", 0.9887, 0.5097, 0.0835], ["In", 0.2438, 0.7532, 0.0884], ["In", 0.491, 0.0094, 0.0879], ["In", 0.7481, 0.2564, 0.0862], ["In", 0.5006, 0.5015, 0.087], ["In", 0.7529, 0.7485, 0.0872], ["P", 0.1086, 0.3719, 0.0392], ["P", 0.3704, 0.1311, 0.0402], ["P", 0.1241, 0.876, 0.0409], ["P", 0.3684, 0.6304, 0.0476], ["P", 0.6302, 0.3865, 0.0414], ["P", 0.8704, 0.1165, 0.046], ["P", 0.6091, 0.8698, 0.0478], ["P", 0.8782, 0.6516, 0.0354], ["In", 0.0038, 0.2119, 0.998], ["In", 0.2529, 0.9955, 0.9963], ["In", 0.016, 0.7955, 0.9819], ["In", 0.2573, 0.4904, 0.0046], ["In", 0.4945, 0.263, 0.9985], ["In", 0.7205, 0.0068, 0.0087], ["In", 0.4721, 0.7728, 0.0017], ["In", 0.7152, 0.5511, 0.9986], ["Al", 0.0557, 0.8295, 0.7324], ["O", 0.9468, 0.9161, 0.8066], ["Al", 0.4459, 0.5389, 0.9565], ["N", 0.1403, 0.6134, 0.469], ["O", 0.8396, 0.5219, 0.9486], ["Al", 0.1638, 0.2471, 0.6171], ["Al", 0.2926, 0.39, 0.666], ["O", 0.1559, 0.8795, 0.7702], ["N", 0.486, 0.3037, 0.7705], ["N", 0.3683, 0.4264, 0.4615], ["Al", 0.411, 0.5977, 0.6956], ["Al", 0.2906, 0.7449, 0.932], ["O", 0.9784, 0.4368, 0.5566], ["Al", 0.5454, 0.0775, 0.6502], ["N", 0.4352, 0.1053, 0.6114], ["N", 0.3565, 0.8674, 0.9649], ["N", 0.0682, 0.4612, 0.8262], ["O", 0.425, 0.796, 0.4626], ["N", 0.8546, 0.3475, 0.8824], ["O", 0.2616, 0.3493, 0.7202], ["Al", 0.9072, 0.4303, 0.8436], ["Al", 0.8191, 0.2329, 0.787], ["Al", 0.4091, 0.8967, 0.6987], ["N", 0.648, 0.8823, 0.4846], ["N", 0.7187, 0.3001, 0.7371], ["O", 0.2892, 0.5432, 0.6655], ["Al", 0.9049, 0.2104, 0.5908], ["Al", 0.3032, 0.0185, 0.6235], ["O", 0.906, 0.3223, 0.6731], ["O", 0.4888, 0.4937, 0.9097], ["N", 0.0346, 0.9508, 0.8793], ["N", 0.0877, 0.1765, 0.708], ["O", 0.053, 0.2449, 0.5794], ["Al", 0.7564, 0.7604, 0.7562], ["N", 0.8889, 0.0638, 0.5683], ["N", 0.3034, 0.076, 0.9035], ["N", 0.7848, 0.9244, 0.6353], ["Al", 0.8046, 0.0671, 0.6507], ["Al", 0.2648, 0.6205, 0.6221], ["N", 0.1566, 0.0482, 0.8151], ["O", 0.6082, 0.9529, 0.8278], ["Al", 0.5952, 0.1033, 0.8188], ["Al", 0.5893, 0.3578, 0.8082], ["N", 0.5406, 0.6929, 0.5368], ["Al", 0.4755, 0.7364, 0.8507], ["Al", 0.0944, 0.9035, 0.8222], ["Al", 0.6792, 0.2832, 0.6139], ["Al", 0.2064, 0.3895, 0.8331], ["Al", 0.4209, 0.4889, 0.8623], ["Al", 0.695, 0.9101, 0.6915], ["N", 0.7599, 0.5661, 0.5428], ["Al", 0.673, 0.1383, 0.7267], ["Al", 0.9015, 0.9912, 0.8509], ["O", 0.6336, 0.7506, 0.6123], ["N", 0.7056, 0.1491, 0.9019], ["Al", 0.0507, 0.0422, 0.9241], ["Al", 0.383, 0.4114, 0.7474], ["Al", 0.264, 0.9938, 0.7721], ["Al", 0.9429, 0.588, 0.7239], ["N", 0.9246, 0.7511, 0.9278], ["Al", 0.5569, 0.7454, 0.4849], ["O", 0.4496, 0.5981, 0.8307], ["O", 0.9357, 0.1257, 0.636], ["O", 0.2738, 0.4745, 0.8709], ["Al", 0.5008, 0.7391, 0.6418], ["N", 0.6173, 0.9636, 0.5657], ["N", 0.3775, 0.7503, 0.6815], ["N", 0.2715, 0.9575, 0.6771], ["Al", 0.0301, 0.7519, 0.6005], ["O", 0.6852, 0.1413, 0.6323], ["N", 0.9069, 0.7745, 0.467], ["Al", 0.0476, 0.3153, 0.531], ["Al", 0.5506, 0.9155, 0.7752], ["N", 0.3155, 0.1439, 0.7637], ["N", 0.8966, 0.1403, 0.834], ["O", 0.2594, 0.25, 0.8462], ["O", 0.7184, 0.9299, 0.9526], ["Al", 0.0267, 0.7026, 0.4938], ["Al", 0.5528, 0.3574, 0.9065], ["O", 0.5114, 0.7755, 0.7992], ["N", 0.1765, 0.7461, 0.6206], ["O", 0.8787, 0.987, 0.4884], ["N", 0.7136, 0.1571, 0.5056], ["N", 0.9604, 0.2257, 0.5004], ["Al", 0.7745, 0.9552, 0.5817], ["N", 0.3363, 0.9254, 0.5821], ["N", 0.0137, 0.6718, 0.5462], ["N", 0.5374, 0.167, 0.6962], ["O", 0.4247, 0.5611, 0.7482], ["Al", 0.4497, 0.4051, 0.5089], ["O", 0.8551, 0.2679, 0.9638], ["O", 0.2637, 0.7363, 0.537], ["N", 0.6622, 0.3721, 0.6578], ["O", 0.4728, 0.2469, 0.9263], ["O", 0.9469, 0.9685, 0.9539], ["Al", 0.7575, 0.4467, 0.7635], ["Al", 0.4245, 0.2453, 0.5879], ["N", 0.1676, 0.4138, 0.523], ["N", 0.6324, 0.6259, 0.4582], ["N", 0.4469, 0.4122, 0.6868], ["Al", 0.8398, 0.4318, 0.5434], ["O", 0.519, 0.0045, 0.9067], ["Al", 0.6072, 0.5492, 0.5557], ["O", 0.5141, 0.3688, 0.8542], ["N", 0.3766, 0.793, 0.8877], ["Al", 0.8443, 0.884, 0.9275], ["N", 0.7883, 0.0547, 0.7041], ["O", 0.558, 0.6243, 0.9762], ["Al", 0.5485, 0.4768, 0.6463], ["N", 0.555, 0.6133, 0.6705], ["Al", 0.142, 0.0493, 0.6791], ["Al", 0.8048, 0.8589, 0.499], ["Al", 0.8236, 0.3843, 0.9314], ["O", 0.1021, 0.27, 0.7834], ["O", 0.2031, 0.5275, 0.5875], ["N", 0.1327, 0.1126, 0.9678], ["Al", 0.024, 0.3994, 0.7783], ["O", 0.3834, 0.3079, 0.5406], ["Al", 0.0265, 0.031, 0.5982], ["Al", 0.1984, 0.2293, 0.7428], ["Al", 0.2821, 0.4108, 0.5642], ["O", 0.0283, 0.9628, 0.7053], ["N", 0.8773, 0.5804, 0.8591], ["O", 0.1391, 0.3516, 0.6546], ["Al", 0.3879, 0.9308, 0.9139], ["N", 0.7875, 0.8173, 0.5509], ["Al", 0.4637, 0.1558, 0.7447], ["N", 0.2938, 0.5908, 0.9486], ["Al", 0.6794, 0.6254, 0.7003], ["N", 0.7764, 0.7497, 0.8101], ["O", 0.6736, 0.8801, 0.7449], ["O", 0.1988, 0.355, 0.9378], ["N", 0.6569, 0.5032, 0.8025], ["O", 0.1229, 0.7401, 0.7009], ["Al", 0.4456, 0.1349, 0.8934], ["Al", 0.6302, 0.8038, 0.5625], ["N", 0.844, 0.4392, 0.4794], ["N", 0.8948, 0.6934, 0.6157], ["Al", 0.716, 0.2135, 0.9501], ["Al", 0.9437, 0.0871, 0.716], ["Al", 0.8006, 0.2145, 0.8672], ["Al", 0.0451, 0.5959, 0.8513], ["Al", 0.2472, 0.5036, 0.4892], ["O", 0.7486, 0.7573, 0.6883], ["O", 0.6408, 0.6627, 0.7482], ["O", 0.0963, 0.1666, 0.8949], ["N", 0.8746, 0.3807, 0.7924], ["N", 0.7995, 0.5237, 0.7154], ["Al", 0.6693, 0.0034, 0.9085], ["N", 0.604, 0.4203, 0.5139], ["Al", 0.8562, 0.6783, 0.5629], ["Al", 0.2034, 0.1147, 0.8617], ["Al", 0.2031, 0.4925, 0.9174], ["O", 0.1483, 0.7917, 0.9327], ["Al", 0.2019, 0.2076, 0.9309], ["Al", 0.2223, 0.8312, 0.5751], ["O", 0.671, 0.3595, 0.9387], ["Al", 0.3904, 0.6714, 0.551], ["O", 0.309, 0.3946, 0.796], ["O", 0.9224, 0.1482, 0.762], ["N", 0.3055, 0.323, 0.6111], ["Al", 0.732, 0.6175, 0.8364], ["Al", 0.0273, 0.1419, 0.8017], ["N", 0.5825, 0.0769, 0.767], ["O", 0.635, 0.1497, 0.9864], ["Al", 0.3686, 0.2461, 0.8072], ["O", 0.5435, 0.4856, 0.5954], ["Al", 0.2273, 0.7966, 0.6705], ["Al", 0.8707, 0.1104, 0.5171], ["Al", 0.9133, 0.6028, 0.9134], ["N", 0.5455, 0.9289, 0.672], ["O", 0.0284, 0.4575, 0.7292], ["Al", 0.5651, 0.3173, 0.6985], ["Al", 0.6258, 0.0229, 0.5142], ["O", 0.4013, 0.9299, 0.7527], ["Al", 0.0889, 0.5345, 0.5536], ["O", 0.627, 0.7135, 0.8644], ["O", 0.4759, 0.0407, 0.5107], ["Al", 0.7848, 0.3783, 0.6909], ["O", 0.3992, 0.6711, 0.6039], ["Al", 0.9291, 0.764, 0.806], ["Al", 0.0405, 0.326, 0.6909], ["Al", 0.5279, 0.6233, 0.7822], ["O", 0.4147, 0.4188, 0.9859], ["O", 0.4662, 0.1524, 0.8406], ["N", 0.0585, 0.7465, 0.8408], ["N", 0.7878, 0.3086, 0.5739], ["O", 0.0702, 0.8945, 0.5811], ["O", 0.6892, 0.2333, 0.8208], ["N", 0.1579, 0.0895, 0.6249], ["Al", 0.778, 0.7719, 0.6354], ["Al", 0.6618, 0.2778, 0.5365], ["O", 0.5714, 0.2604, 0.578], ["Al", 0.6966, 0.839, 0.8445], ["N", 0.9324, 0.7272, 0.7508], ["Al", 0.4608, 0.0023, 0.5664], ["Al", 0.7114, 0.521, 0.4891], ["O", 0.0676, 0.5615, 0.904], ["O", 0.364, 0.5262, 0.5303], ["Al", 0.0478, 0.8029, 0.8941], ["N", 0.7822, 0.9233, 0.8789]]}, "definitions": "The barrier for holes is the channel's valence edge less the insulator's, and that for electrons is the insulator's conduction edge less the channel's. By our own rule, the glass's valence edge passes over one filled level for every 20 anions, which in oxides usually puts it 0.2 to 0.7 eV under the highest, and with nitrogen can put it further. Its conduction edge passes over up to as many empty levels that are spread over fewer than ten atoms.", "run_times": ["r²SCAN and HSE06 on the channel's crystal in our DFT code (8 atoms): 28 s on 16 vCPUs (AMD EPYC).", "melt, quench and vibrations of the glass with PET-MAD, 6 runs (132 atoms): 2,852 to 2,933 s each on 4 vCPUs (AMD EPYC).", "r²SCAN relaxation of the glass in our DFT code, 6 runs (132 atoms): 133 to 817 s each on 16 vCPUs (AMD EPYC, Intel Xeon).", "levels of the glass in our DFT code, once with HSE06 and twice with dielectric-dependent PBE0, 6 runs (132 atoms): 118 to 254 s each on 16 vCPUs (AMD EPYC, Intel Xeon).", "melt and quench of the insulator on the channel with PET-MAD, 10 runs (289 atoms): 719 to 1,410 s each on 16 vCPUs (AMD EPYC, Intel Xeon).", "r²SCAN relaxation of the stack in our DFT code, 10 runs (289 atoms): 166 to 870 s each on 16 vCPUs (AMD EPYC, Intel Xeon)."]}